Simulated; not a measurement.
{"formula": "Ag3NbSe2S2", "space_group": "Cmm2", "property": "point defect", "of": {"defect": "N on Se's site"}, "method": {"name": "r²SCAN+rVV10 supercell at one k-point, searched from several starting structures in PBEsol, corrected for its size, and set against HSE06's band edges", "program": "VASP 6.6.1, with our DFT code for the band edges and the permittivity, and pydefect 0.10.1 for the correction", "known_error": "Twenty-four acceptors' levels were 0.26 eV from measured ones on average, and mostly too deep; formation energies were 0.5 eV off for Schottky and Frenkel pairs, nearly all in halides, and a like calculation of neutral oxygen vacancies was 0.8 eV off."}, "notes": ["Charges from +1 to −1 were calculated, in a supercell of 48 atoms whose images lie 10.7 Å apart. There, at one mean-value k-point, away from Γ, VASP relaxed nine defect structures with PBEsol, and then, with r²SCAN+rVV10, the best at each charge that the defect held. A relaxation stops, often at its first step in the second functional, once it is predicted to gain under 4 meV more in the first or 8 meV in the second, and that gain is counted. One that runs out of steps may have up to 50 meV left. The size correction (after Kumagai and Oba) uses a static permittivity of 5.5 to 5.7 by axis.", "Only the nearest neighbours are listed, so longer bonds may be left out.", "The remaining notes are on the crystal's structure and ground state.", "r²SCAN+rVV10 puts Cu's and Ag's filled d levels too high, so such a compound's gap is typically 0.6 to 1.1 eV too narrow, and can close."], "caution": "Some of these results are doubtful; see the notes after them.", "structure": {"cell": {"a": 8.347, "b": 8.773, "c": 6.051}, "sites": [["Ag", "2a", 0, 0, 0], ["Ag", "4c", 0.25, 0.25, 0.4981], ["Nb", "2a", 0, 0, 0.4995], ["Se", "4d", 0.2452, 0, 0.7348], ["S", "4e", 0, 0.2163, 0.2748]], "relaxed_in": "r²SCAN+rVV10", "starting_structure": "a calculated one from the Open Quantum Materials Database"}, "values": {"host_band_gap_eV": 2.28, "stable_charges": [0, -1], "further_charges_may_be_stable": true, "transition_levels": [{"charges": "0/-1", "above_valence_band_eV": null, "below_conduction_band_eV": null}], "formation_energy_with_fermi_level_at_valence_band_top_eV": {"0": null, "-1": 4.23}, "formation_energy_with_fermi_level_in_mid_gap_eV": 3.09, "growth_for_these_energies": {"favours_the_defect": "most", "chemical_potentials_from_elements_at_0_K_eV": {"N": -1.03, "Se": -0.05}, "in_equilibrium_with": ["the phases into which the crystal would decompose, in its place", "N₂ gas at 1000 K and 1 bar", "solid AgSe₂ (structure by analogy)", "solid Ag₂Se from the Materials Project"]}, "unpaired_electrons": {"0": 1, "-1": 0}}, "ground_state": {"method": "r²SCAN+rVV10", "program": "our DFT code", "energy_above_hull_meV_per_atom": 60, "magnetic_order": "none"}, "notes_on_the_results": {"notes": ["Aligned by the mean electrostatic potential, HSE06's valence-band top lies 0.34 eV below r²SCAN+rVV10's, and its conduction-band bottom 0.30 eV above r²SCAN+rVV10's, whose gap is 1.64 eV with the supercell's settings. Unless it is said below, a deep level stays put while those edges move, so its depth changes by that edge's shift.", "At a charge of 0 the hole has a wide orbital made of the band's own states, so that hole's energy is counted from the valence-band top, and moves with it from r²SCAN to HSE06. It isn't clear whether one of its orbitals shifts with a band edge from r²SCAN to HSE06, which leaves its acceptor level (between 0.34 and 0.68 eV above the valence-band top) unsettled.", "At a charge of −1, it has 1 Nb at 1.86 Å and 3 Ag at 2.29 Å, where Se had 1 Nb at 2.49 Å and 3 Ag at 2.61 Å, and lies 0.7 Å off the site. At a charge of 0, with one unpaired electron and 45% of the atoms' spin on one Se, one N, two Ag and one S, it has 1 Nb at 1.87 Å and 3 Ag at 2.25 to 2.28 Å, where Se had 1 Nb at 2.49 Å and 3 Ag at 2.61 Å, and lies 0.7 Å off the site.", "These energies put the crystal 60 meV per atom above its competing phases of other formulas, so it is taken as level with them, which narrows the chemical potentials' range or fixes them.", "At a charge of 0 the defect can capture an electron from the conduction-band bottom, which frees 1.94 eV. Its luminescence isn't settled, since its level (0/−1) turns on whether one of its orbitals moves with a band edge, which is in doubt, so these numbers are only for information. The atoms then move, by 1.4 amu^½ Å in mass-weighted distance, and give 0.05 eV to phonons, so the emission peaks at 1.88 eV. Of that relaxation, 0.02 eV is the correction for the cell's size, mostly for the ions' polarisation beyond it. The motion and its forces are only those within the cell. They relax too little within the cell for the phonons' energy to be told from noise, but by a classical estimate the band is 0.12 eV wide at half its height at 300 K. As it came, that energy is 39 meV, for a Huang–Rhys factor of 1.3, which is only for information. The two states' parabolas cross 16.8 eV up, which is the classical barrier to capture without light. Any error in HSE06's gap passes into these energies.", "These further numbers aren't settled. A state at a charge of +1 isn't counted, since a carrier is too loosely held for this method to be trusted on its energy. If it is counted, then by r²SCAN+rVV10's own states, at +1, 0 and −1, (+1/0) lies 0.10 eV above the valence-band top. A carrier in a wide orbital is counted from its band edge there, and moves with it from r²SCAN to HSE06. The energy of a hole in a wide orbital depends on the cell. At its one k-point, the perfect crystal's highest filled level lies 0.12 eV below the valence-band top. At a charge of 0 the search for a trapped hole found one that is bound by 0.74 eV, but only 19% of it lies on its leading atom. The distortion that traps the hole costs 0.07 eV, so that its light would peak at 1.47 eV.", "These numbers aren't settled, and are only for information. With the Fermi level at the valence-band top, the formation energy came out at 3.89 eV at a charge of 0. Counted from the valence-band top, the runs put the level (0/−1) at 0.34 eV.", "N₂ is taken as no richer than at 1000 K and 1 bar, and all else is at 0 K. No growth is in equilibrium with so unstable a crystal. Its own atoms' chemical potentials are on average 0.06 eV higher than those that are used, and one element's may be many times that, which would shift the formation energies, but not the levels."]}, "run_times": {"this_property": ["Our DFT code, r²SCAN single point, 2 runs (8 atoms): 8 s (48 k-points) and 15 s (180 k-points) on 4 vCPUs (AMD EPYC).", "Our DFT code, r²SCAN single point with band energies, 3 runs (8 atoms, 48 k-points): from 15 s (bands at 7 k-points) to 20 s (bands at 70 k-points) on 4 vCPUs (AMD EPYC), summing to 52 s.", "Our DFT code, HSE06 single point with band energies (8 atoms, 54 k-points, bands at 4 k-points): 70 s on 16 vCPUs (AMD EPYC).", "Our DFT code, r²SCAN single point with band energies (8 atoms, 108 k-points, bands at 4 k-points): 11 s on 4 vCPUs (AMD EPYC).", "Our DFT code, r²SCAN DFPT Γ-point phonons, permittivity and Born charges with their ground state (8 atoms, 105 k-points, further k-points of its own for the field's response): 35 s on 16 vCPUs (AMD EPYC).", "pydefect, finite-size charge corrections, 15 runs: 2 s each on 4 vCPUs, summing to 30 s.", "Its runs, timed or not, include those on the perfect crystal, and any on an element, but not those behind its hull of competing phases."]}}